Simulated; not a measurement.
{"step": "BHOC(CF3)(CHC(CF3)(O))* → hfac* + BH*", "abbreviations": {"hfac": "hexafluoroacetylacetonate, C5HO2F6"}, "face": "Ir(211)", "about": "Part of a network of reactions for the thermal atomic layer deposition of Ir on itself. The slab was cut from the crystal at rev-vdW-DF2's lattice (a = 3.859 Å), and is 8.5 Å thick, with its lowest 50% of atoms held. It has (111) terraces three atoms wide, between (100) steps. In rev-vdW-DF2's tests of this slab with Cl, CO and an adatom, a finer k-mesh than the energies' moved an energy of adsorption by up to 0.008 eV (0.4%), a wider cell (where the site was the same) by 0.009 eV (0.5%), and more held layers by 0.02 eV (1.2%), where the percentages are of those energies' mean size.", "method": "Plane-wave PAW DFT in our DFT code. rev-vdW-DF2 made the structures and vibrations, from starts that learned potentials proposed, and r²SCAN+rVV10, optB88-vdW and RPBE are single points on those structures. optB88-vdW is close kin to rev-vdW-DF2, so their agreement shows little, and RPBE has no dispersion, so it binds large fragments too weakly. A star marks what is adsorbed. Each fragment is alone in its cell on a clean face, where a film that grows is crowded and rough. Energies are electronic, with no zero-point energy unless they say so. The slab is Ir120, with its lowest 60 atoms held, in a cell of 1.82 nm² by 27.5 Å, with a dipole correction. Its k-mesh is 2×2 shifted for structures and 2×2 shifted for energies, which are extrapolated from a Gaussian smearing of 0.2 eV. Each energy had a search for lower electronic states. rev-vdW-DF2's also tested for a magnet, and the other methods have spin only where it found one. Wavenumbers are with the slab held still, so by the reduced mass the stretch of a bond to one of its atoms is too low, by up to about half where that atom is much the lighter. Reactants and products are each at their lowest found, and apart, from runs that aren't among those timed here. Atoms count as bonded within 1.22 times the sum of their covalent radii plus 0.1 Å, and hollows of different stacking aren't told apart.", "search": "The learned potential PET-MAD began 18 scans and 40 guesses with the bonds half made, and refined the lowest, which it also tried at 24 other places. Another learned potential climbed from 32 copies of the lowest tops. DFT tried 2 of the lowest paths, and a lower one may exist. Moves between sites and conformers are taken to be faster than the step. One calculator jumped between all these structures, which is the likely cause of any warning on its trajectory's energy.", "known_errors": ["Against 15 barriers of small molecules on Ru, Rh, Ir and NiAl, derived from measurements (three are those of functionals that match molecular beams, one of them RPBE), the mean absolute error was 0.41 eV (46% of the mean size) in rev-vdW-DF2, 0.50 (55%) in r²SCAN+rVV10, 0.35 (39%) in optB88-vdW and 0.16 (18%) in RPBE. On average rev-vdW-DF2 put the 7 from the gas 0.56 eV (77%) too low, the 5 splittings on the surface 0.29 eV (31%) too low and the 3 recombinations 0.28 eV (22%) too high. In rev-vdW-DF2, 29 differences between them of over 0.2 eV (0.87 on average) were 58% off, and 86% had the right sign. So rev-vdW-DF2 missed our pass mark (0.2 eV and 25%, with differences under 50% off and 85% right in sign). RPBE met it. Trends between faces are barely tested. No measured case had a halogen, a precursor or a large ligand, or was on Mo or a silicide.", "A random 162 steps were searched again on PET-MAD alone, about three times as hard and from another seed. In rev-vdW-DF2 its top was over 0.1 eV lower (about 14% of a typical barrier) in 24, and that much higher in 11. Only 10 of the lower ones were converged saddles that lead to the products, and those were at most 0.5 eV lower.", "As a test of the program alone, VASP made r²SCAN+rVV10 single points on the same structures for 1099 steps of smaller fragments without spin. Its barriers differed from our DFT code's by a mean 0.004 eV (0.6% of their mean size), and by at most 0.03."], "outcome": "The top is a saddle that was converged on DFT's forces, with a negative curvature along its mode. DFT relaxations from its two sides gave the structures before and after it. Those could stop at 0.05 eV/Å, so either may be a shelf and no true minimum.", "top_above_the_reactants_eV": {"rev-vdW-DF2": 0.91, "r²SCAN+rVV10": 0.95, "optB88-vdW": 0.98, "RPBE": 0.78, "range": "0.20 eV, 22% of their mean size (0.07 eV without RPBE)"}, "reaction_energy_eV": {"rev-vdW-DF2": -0.32, "r²SCAN+rVV10": -0.39, "optB88-vdW": -0.17, "RPBE": -0.62, "range": "0.45 eV, 120% of their mean size (0.22 eV without RPBE)", "signs": "agree"}, "rates": {"about": "By transition-state theory, at kT/h over the highest in free energy of the top and the two sides, with no tunnelling, diffusion or count of equivalent paths. Where two fragments meet, a constant is per site, and is to be multiplied by both coverages. The adsorbate's atoms vibrate harmonically on a rigid slab, with imaginary modes and those under 50 cm⁻¹ raised to that, which understates the entropy of what is loosely bound.", "°C": [200, 300, 400], "forward": {"rev-vdW-DF2_zero_point_change_to_the_top_eV": -0.06, "rev-vdW-DF2_prefactor_over_the_top_at_300_°C_per_s": "7.9e+12", "log10_rate_constant_per_s": {"rev-vdW-DF2": [3.8, 5.4, 6.6], "r²SCAN+rVV10": [3.4, 5.1, 6.3], "optB88-vdW": [3.0, 4.8, 6.1], "RPBE": [5.2, 6.6, 7.6], "range": [2.2, 1.8, 1.5], "range_without_RPBE": [0.8, 0.6, 0.5]}}, "backward": {"rev-vdW-DF2_zero_point_change_to_the_top_eV": 0.01, "rev-vdW-DF2_prefactor_over_the_top_at_300_°C_per_s": "3.5e+12", "log10_rate_constant_per_s": {"rev-vdW-DF2": [-0.8, 1.6, 3.2], "r²SCAN+rVV10": [-1.9, 0.6, 2.4], "optB88-vdW": [0.1, 2.3, 3.8], "RPBE": [-2.5, 0.1, 2.0], "range": [2.6, 2.2, 1.8], "range_without_RPBE": [2.0, 1.7, 1.4]}}}, "in_rev-vdW-DF2": {"apart": {"BHOC(CF3)(CHC(CF3)(O))*": "B to 1 Ir; C to 1 Ir (×3); O to 1 Ir", "BH*": "B to 4 Ir", "hfac*": "O to 1 Ir (×2); C to 1 Ir (×2)"}, "along_the_path": {"before": {"eV_against_the_top_on_the_structures_mesh": -0.73, "parting_B1–O3_Å": 1.37, "bonded": "B to 1 Ir; C to 1 Ir (×2); O to 1 Ir"}, "top": {"eV_against_the_top_on_the_structures_mesh": 0.0, "parting_B1–O3_Å": 1.92, "bonded": "B to 2 Ir; O to 1 Ir (×2); C to 1 Ir (×2)"}, "after": {"eV_against_the_top_on_the_structures_mesh": -1.05, "parting_B1–O3_Å": 2.98, "bonded": "B to 4 Ir; O to 1 Ir (×2); C to 1 Ir (×2)"}}, "at_the_top": {"bonds_to_the_slab_Å": {"B1–Ir(s)": [2.08, 2.11], "O3–Ir(s)": [2.15], "C4–Ir(s)": [2.08], "C5–Ir(s)": [2.13], "O8–Ir(s)": [2.08]}, "own_bonds_Å": {"B1–H2": 1.19, "O3–C4": 1.38, "C4–C5": 1.5, "C5–C7": 1.45, "C7–O8": 1.26, "C7–C9": 1.54, "C9–F10": 1.36, "C9–F11": 1.34, "C9–F12": 1.35, "C4–C13": 1.53, "C13–F14": 1.35, "C13–F15": 1.36, "C13–F16": 1.35}, "bader_charge_e": -0.4, "bader_charges_e": {"B1": 1.05, "O3": -0.98, "C4": 0.5, "C5": -0.11, "C7": 0.85, "O8": -1.03, "C9": 1.78, "F10": -0.61, "F11": -0.62, "F12": -0.62, "C13": 1.76, "F14": -0.64, "F15": -0.61, "F16": -0.64}, "work_function_eV": {"clean": 5.53, "with_it": 5.63}, "d_band_centre_of_the_bonded_atoms_when_clean_eV": -1.99, "largest_move_of_a_slab_atom_Å": 0.18, "wavenumbers_cm-1": "300i 23 25 54 62 69 78 122 156 164 185 230 233 263 311 319 359 397 423 458 468 491 495 538 560 585 612 643 668 690 703 768 820 847 908 1008 1052 1055 1065 1091 1117 1144 1202 1234 1326 1481 2607 3022", "structure_Å": "B1 0.00 0.00 0.78; H2 0.62 -0.50 1.67; O3 -1.24 0.99 1.86; C4 -1.51 2.34 1.81; C5 -2.93 2.72 2.12; H6 -3.51 1.87 2.51; C7 -3.34 4.00 2.65; O8 -3.23 5.13 2.10; C9 -4.12 3.98 3.97; F10 -5.36 3.47 3.74; F11 -4.27 5.21 4.49; F12 -3.52 3.19 4.89; C13 -0.38 3.14 2.46; F14 0.84 2.68 2.10; F15 -0.47 3.01 3.81; F16 -0.44 4.45 2.18; Ir(s) 0.32 0.59 -1.18; Ir(s) -1.98 0.07 0.07; Ir(s) -2.50 2.79 0.03; Ir(s) -3.06 5.48 0.06"}}, "notes": ["Whatever has over nine atoms other than H is in a wider cell than the rest. Each energy is taken against its own cell's clean slab."], "run_times": ["a search for a fragment's poses with the learned potential PET-MAD (136 atoms): 1,413 s on 16 vCPUs (AMD EPYC).", "a search for a step's saddles with the learned potential PET-MAD (136 atoms): 1,170 s on 16 vCPUs (AMD EPYC).", "rev-vdW-DF2 search for a saddle and its ends in our DFT code, with the learned potential PET-MAD choosing the steps, 2 runs (136 atoms): 1,545 to 1,674 s each on 16 vCPUs (AMD EPYC).", "rev-vdW-DF2 relaxation of a slab in our DFT code (120 atoms): 117 s on 16 vCPUs (AMD EPYC).", "rev-vdW-DF2 single point on a slab in our DFT code, with a search for lower electronic states, 3 runs (120 to 136 atoms): 104 to 699 s each on 16 vCPUs (AMD EPYC).", "r²SCAN+rVV10 single point on a slab in our DFT code, with a search for lower electronic states, 2 runs (120 to 136 atoms): 297 to 311 s each on 16 vCPUs (AMD EPYC).", "optB88-vdW single point on a slab in our DFT code, with a search for lower electronic states, 2 runs (120 to 136 atoms): 116 to 120 s each on 16 vCPUs (AMD EPYC).", "RPBE single point on a slab in our DFT code, with a search for lower electronic states, 2 runs (120 to 136 atoms): 76 to 176 s each on 16 vCPUs (AMD EPYC, Intel Xeon).", "searches for saddles and their ends with a learned potential, and not DFT (136 atoms): 20 s on one shared H100.", "rev-vdW-DF2 force constants of an adsorbate by finite differences in our DFT code, 3 runs (136 atoms): 2,284 to 9,811 s each on 16 vCPUs (AMD EPYC, Intel Xeon)."]}